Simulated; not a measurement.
{"material": "amorphous SiO₂/largely crystalline HfO₂ with an oxide layer of 75% Ta and 25% Gd", "family": "dipole layers between amorphous silica and largely crystalline hafnia", "design": {"dopant": "Gd", "codopant": "Ta", "share": 75}, "added_cations_1e14_per_cm2": {"Gd": 1.81, "Ta": 5.44}, "method": "Learned potentials made this structure. NEP89 quenched the two films, and PET-MAD relaxed them, and then, with every mass set to 25 u, melted the middle of the stack at 5000 K, held it at 3200 K for 4.5 ps, cooled it to 1400 K in 9 ps and then to 100 K, and relaxed it. r²SCAN in VASP at 420 eV (PAW, Γ point, dipole correction) then relaxed it for up to 12 steps, towards 0.12 eV/Å. Atoms tagged 0 stayed where the potentials put them, and those tagged 2 moved as one body. A threshold shift is the vacuum step of a blank, which is the same stack with a layer of HfO₂, less this stack's. The learned potential is poor for open 4f shells, so it melted Y in place of Gd, and only the DFT relaxation tells the two apart. There Gd is trivalent, with its 4f electrons held in the core, so their levels are left out of the gap. Our DFT code has no PAW file of Eu, Gd or Yb with 4f in the core, so VASP calculated these cells. The undoped ones are our DFT code's.", "check_against_measurements": "This method missed its check: for six elements, differences between mean shifts were 0.32 V off, where 0.25 was allowed and predicting no change gives 0.44. That supports a large change's direction, and not its size. The other quantities are unchecked. Measured with Gd alone, in other stacks: about −0.35 V from a cap of unknown dose, though +0.11 V without the gate's silicon overlayer (Caraveo-Frescas et al., Applied Physics Letters, 2012).", "limits": "There is no silicon channel, gate metal or fixed charge, and the layer was put at the interface by hand. The potentials have no explicit long-range electrostatics. PET-MAD's energies favour large dipoles more than r²SCAN's do, so it probably exaggerates differences between layers. The slab's free faces can set its gap. The melt's height is fixed by an assumed volume for each oxide, which the added thickness mostly repeats.", "note": "This is one small glass. Its step scatters from glass to glass by 0.6 to 1.2 V, depending on the layer, so only the mean of many is a prediction. A state's shares are of its weight inside VASP's PAW spheres, and another division would give other shares.", "zero_of_the_shifts": "The blank only adds HfO₂ to HfO₂, which should shift nothing, yet its vacuum step lies 0.26 ± 0.05 V from that of the stack with no layer, for an unknown cause. So the zero of these shifts is unsure by about that much, and those from the blank were mostly more negative than the measured ones. This layer's mean shift is negative from the blank and positive from the stack with no layer, so the calculation doesn't show which way it moves a threshold.", "threshold_shift_of_all_cells_V": {"mean": -0.2, "standard_error": 0.069, "cells": 125, "mean_from_the_stack_with_no_layer": 0.067}, "r2SCAN": {"vacuum_step_hafnia_less_silica_eV": -2.809, "slab_gap_eV": 2.654, "highest_filled_state_shares": {"Si": 0.01, "O": 0.96, "Hf": 0.0, "Ta": 0.0, "Gd": 0.03}, "lowest_empty_state_shares": {"Si": 0.0, "O": 0.14, "Hf": 0.14, "Ta": 0.72, "Gd": 0.0}, "threshold_shift_V": 0.717, "largest_force_left_eV_per_angstrom": 0.347, "dopants": {"Gd": {"effective_coordination_number": 5.01, "oxygen_bond_angstrom": 2.268, "share_of_its_oxygens_on_Si": 0.5, "share_of_its_oxygens_on_Hf": 0.25}, "Ta": {"effective_coordination_number": 4.49, "oxygen_bond_angstrom": 1.924, "share_of_its_oxygens_on_Si": 0.07, "share_of_its_oxygens_on_Hf": 0.78}}, "Si_O_Si_bridges": 44, "oxygens_on_one_Si": 8, "O_O_bonds": 0}, "structure_from_the_learned_potentials": {"cell_angstrom": [10.5, 10.5, 30.0], "elements": "Si O Si Si Si O O O O Si O O Si O O O O O Si O O Si O O Si Si O Si O Si O O O O Si O O Si O Si O O O Si Si O Si Si Si O Si O O O Si O O O O O O O O Si O O O O O Si O O O Hf Hf Hf Hf Hf Hf O Hf O Hf O O O O O Hf Hf O O O O Hf O O O Hf O O O O O Hf O O O O Hf Hf Hf Hf O O O O O O O O Hf O Hf O O O Hf O O O O Hf O O O O Hf O Hf O O Hf O Ta Ta O O Gd O O O O O Ta O O O O O Ta O O Ta Gd O Ta O O O", "tags": "11110110001110111110001100100110001001000111100100111100011001000011011112122121111121212221122221111212121121221211221111211221112211222222122211111111111111111111111111", "positions_angstrom": [[0.037, 0.151, 13.006], [9.224, 9.715, 13.1], [6.895, 8.267, 11.558], [2.206, 7.094, 9.611], [8.864, 7.868, 6.54], [10.23, 1.484, 12.097], [1.368, 5.788, 10.094], [5.533, 2.681, 6.878], [7.373, 4.471, 6.238], [2.384, 2.802, 9.093], [1.65, 7.053, 13.237], [9.422, 3.625, 10.33], [4.625, 4.661, 11.891], [10.433, 10.126, 8.768], [4.123, 10.02, 10.655], [8.766, 1.165, 9.974], [8.358, 8.424, 10.725], [3.389, 1.809, 9.838], [7.782, 7.403, 9.553], [9.747, 3.645, 5.589], [7.304, 3.575, 8.682], [9.928, 2.061, 5.969], [4.919, 5.805, 12.94], [1.268, 9.691, 12.551], [4.35, 5.27, 8.997], [6.373, 3.944, 7.388], [2.217, 8.076, 10.855], [0.784, 9.171, 7.756], [3.167, 4.187, 8.878], [0.63, 5.814, 13.556], [0.62, 4.666, 12.403], [6.188, 0.344, 5.859], [8.029, 0.079, 7.704], [1.421, 7.861, 8.442], [1.556, 4.517, 11.098], [2.064, 2.247, 7.63], [4.922, 0.519, 8.211], [6.349, 2.088, 12.175], [10.311, 8.581, 6.619], [8.949, 4.845, 6.37], [3.718, 6.763, 9.077], [3.675, 6.307, 18.956], [7.185, 7.378, 12.879], [8.582, 4.446, 9.247], [4.639, 0.81, 9.82], [1.906, 10.106, 7.073], [2.13, 1.106, 6.496], [9.136, 2.228, 11.133], [5.07, 1.144, 6.711], [5.334, 5.141, 7.729], [4.473, 9.886, 12.255], [6.062, 9.496, 12.181], [5.854, 1.418, 10.736], [8.159, 5.869, 9.862], [7.746, 10.481, 6.098], [3.649, 1.097, 5.913], [9.071, 6.394, 5.865], [5.171, 4.914, 10.365], [5.259, 3.276, 12.504], [9.815, 1.931, 7.598], [0.899, 1.515, 5.498], [3.709, 8.562, 12.903], [9.45, 4.824, 7.927], [9.256, 0.728, 8.537], [8.181, 7.773, 8.025], [7.981, 8.925, 5.659], [3.033, 4.445, 11.716], [7.821, 2.672, 11.914], [8.751, 1.072, 5.381], [2.153, 8.341, 12.423], [6.249, 7.61, 10.163], [1.279, 3.168, 10.203], [7.123, 8.63, 15.171], [7.011, 9.168, 24.19], [8.747, 8.083, 14.046], [8.761, 6.584, 23.091], [5.258, 1.332, 23.088], [3.406, 4.962, 20.521], [5.258, 6.582, 23.092], [6.597, 8.479, 19.977], [6.68, 4.582, 20.545], [1.115, 9.343, 17.35], [8.738, 2.34, 19.002], [1.412, 6.755, 17.589], [1.757, 10.463, 24.559], [8.64, 3.802, 20.509], [0.014, 5.175, 22.611], [5.587, 0.518, 16.668], [0.01, 9.171, 24.19], [1.758, 6.582, 23.095], [0.006, 10.425, 22.606], [1.746, 1.196, 20.806], [9.538, 6.02, 18.679], [3.507, 10.42, 22.604], [0.01, 3.918, 24.192], [7.01, 2.445, 22.8], [1.757, 2.769, 24.616], [1.834, 9.22, 20.65], [8.514, 7.59, 19.679], [7.182, 0.556, 18.647], [8.802, 6.242, 21.076], [8.761, 8.02, 24.617], [1.757, 3.87, 20.45], [5.258, 10.461, 24.561], [7.142, 10.374, 20.563], [0.01, 7.701, 22.8], [5.314, 6.286, 20.926], [5.168, 3.044, 16.94], [8.757, 10.461, 24.565], [3.418, 0.043, 20.481], [8.76, 1.333, 23.09], [3.51, 9.168, 24.189], [0.05, 10.18, 20.466], [1.759, 8.022, 24.619], [5.303, 0.71, 20.926], [8.442, 8.357, 17.772], [7.011, 10.418, 22.605], [3.508, 7.694, 22.803], [10.336, 0.902, 18.906], [8.814, 9.168, 20.882], [8.32, 3.577, 17.316], [7.194, 9.722, 16.782], [0.009, 2.453, 22.797], [1.649, 2.425, 18.762], [10.491, 8.277, 19.277], [7.01, 7.695, 22.801], [8.756, 5.211, 24.562], [2.066, 7.71, 19.267], [8.709, 1.177, 20.906], [8.868, 0.42, 16.571], [5.259, 2.769, 24.614], [3.506, 5.168, 22.609], [10.364, 4.904, 20.325], [4.893, 3.726, 20.628], [7.007, 5.169, 22.606], [3.508, 2.446, 22.801], [5.257, 5.21, 24.564], [3.508, 3.917, 24.192], [8.761, 2.769, 24.618], [1.756, 1.334, 23.087], [1.105, 5.222, 15.0], [5.26, 8.02, 24.615], [7.01, 3.917, 24.19], [1.759, 5.212, 24.571], [2.65, 4.771, 16.032], [5.284, 7.414, 19.012], [0.476, 0.621, 14.517], [4.017, 0.568, 13.208], [5.456, 6.931, 14.577], [3.822, 6.157, 15.868], [3.932, 8.814, 19.408], [6.702, 2.884, 19.24], [6.724, 5.624, 15.9], [3.31, 3.479, 14.975], [10.314, 7.68, 17.195], [6.88, 5.951, 18.865], [1.687, 6.419, 20.788], [10.429, 3.468, 18.855], [9.328, 6.322, 16.187], [6.486, 1.38, 13.603], [0.229, 0.226, 16.338], [9.674, 6.445, 13.555], [1.308, 1.634, 16.922], [5.44, 1.799, 18.146], [4.779, 1.864, 14.72], [10.101, 8.698, 15.564], [7.997, 5.375, 17.155], [5.744, 8.151, 17.418], [3.653, 1.385, 18.875], [2.52, 3.966, 17.81]]}, "structure_after_r2SCAN": {"cell_angstrom": [10.5, 10.5, 30.0], "elements": "Si O Si Si Si O O O O Si O O Si O O O O O Si O O Si O O Si Si O Si O Si O O O O Si O O Si O Si O O O Si Si O Si Si Si O Si O O O Si O O O O O O O O Si O O O O O Si O O O Hf Hf Hf Hf Hf Hf O Hf O Hf O O O O O Hf Hf O O O O Hf O O O Hf O O O O O Hf O O O O Hf Hf Hf Hf O O O O O O O O Hf O Hf O O O Hf O O O O Hf O O O O Hf O Hf O O Hf O Ta Ta O O Gd O O O O O Ta O O O O O Ta O O Ta Gd O Ta O O O", "tags": "11110110001110111110001100100110001001000111100100111100011001000011011112122121111121212221122221111212121121221211221111211221112211222222122211111111111111111111111111", "positions_angstrom": [[-0.152, 0.149, 12.982], [8.99, 9.781, 13.036], [6.728, 8.281, 11.453], [2.206, 7.102, 9.605], [8.864, 7.868, 6.54], [10.21, 1.476, 12.041], [1.383, 5.802, 10.123], [5.533, 2.681, 6.878], [7.373, 4.471, 6.238], [2.384, 2.802, 9.093], [1.648, 7.021, 13.219], [9.324, 3.648, 10.398], [4.533, 4.656, 11.851], [10.433, 10.126, 8.768], [4.036, 9.983, 10.53], [8.714, 1.181, 9.953], [8.228, 8.463, 10.71], [3.375, 1.825, 9.863], [7.735, 7.412, 9.524], [9.747, 3.645, 5.589], [7.304, 3.575, 8.682], [9.928, 2.061, 5.969], [4.66, 5.874, 12.838], [1.066, 9.644, 12.597], [4.35, 5.27, 8.997], [6.373, 3.944, 7.388], [2.177, 8.102, 10.851], [0.784, 9.171, 7.756], [3.167, 4.187, 8.878], [0.458, 5.918, 13.461], [0.554, 4.697, 12.39], [6.188, 0.344, 5.859], [8.029, 0.079, 7.704], [1.421, 7.861, 8.442], [1.496, 4.494, 11.084], [2.064, 2.247, 7.63], [4.922, 0.519, 8.211], [6.273, 2.051, 12.234], [10.311, 8.581, 6.619], [8.949, 4.845, 6.37], [3.718, 6.763, 9.077], [2.944, 6.724, 18.57], [6.943, 7.368, 12.775], [8.567, 4.465, 9.245], [4.604, 0.811, 9.791], [1.906, 10.106, 7.073], [2.13, 1.106, 6.496], [9.072, 2.216, 11.133], [5.07, 1.144, 6.711], [5.334, 5.141, 7.729], [4.32, 9.951, 12.136], [5.893, 9.503, 12.113], [5.776, 1.399, 10.788], [8.137, 5.89, 9.856], [7.746, 10.481, 6.098], [3.649, 1.097, 5.913], [9.071, 6.394, 5.865], [5.153, 4.894, 10.366], [5.239, 3.33, 12.526], [9.815, 1.931, 7.598], [0.899, 1.515, 5.498], [3.554, 8.683, 12.912], [9.45, 4.824, 7.927], [9.256, 0.728, 8.537], [8.181, 7.773, 8.025], [7.981, 8.925, 5.659], [2.973, 4.285, 11.683], [7.783, 2.534, 12.022], [8.751, 1.072, 5.381], [2.01, 8.357, 12.408], [6.161, 7.599, 10.051], [1.212, 3.179, 10.141], [6.703, 8.853, 14.915], [6.245, 9.487, 23.794], [8.42, 8.132, 13.936], [7.995, 6.903, 22.696], [4.493, 1.651, 22.693], [2.596, 5.251, 20.008], [4.493, 6.901, 22.697], [5.844, 8.83, 19.603], [5.91, 4.916, 20.192], [0.566, 9.636, 17.396], [8.018, 2.662, 18.708], [0.703, 6.974, 17.355], [0.992, 10.782, 24.164], [7.899, 4.154, 20.173], [-0.752, 5.494, 22.216], [4.945, 0.867, 16.383], [-0.756, 9.49, 23.795], [0.993, 6.901, 22.7], [-0.76, 10.744, 22.211], [0.99, 1.494, 20.44], [8.756, 6.329, 18.306], [2.742, 10.739, 22.209], [-0.756, 4.238, 23.797], [6.245, 2.764, 22.405], [0.991, 3.088, 24.221], [1.109, 9.536, 20.346], [7.723, 7.915, 19.33], [6.545, 0.912, 18.303], [8.044, 6.57, 20.706], [7.995, 8.339, 24.222], [0.945, 4.166, 20.318], [4.493, 10.78, 24.166], [6.413, 10.699, 20.184], [-0.755, 8.02, 22.405], [4.571, 6.607, 20.527], [4.453, 3.432, 16.782], [7.992, 10.78, 24.17], [2.692, 0.334, 20.119], [7.995, 1.652, 22.695], [2.744, 9.488, 23.794], [-0.698, 10.423, 20.12], [0.994, 8.341, 24.224], [4.57, 1.02, 20.529], [7.761, 8.767, 17.483], [6.246, 10.738, 22.21], [2.743, 8.014, 22.408], [9.584, 1.157, 18.567], [8.04, 9.491, 20.524], [7.658, 3.805, 16.999], [6.627, 10.107, 16.36], [-0.757, 2.772, 22.402], [0.928, 2.739, 18.658], [9.741, 8.487, 19.066], [6.245, 8.014, 22.406], [7.991, 5.53, 24.167], [1.378, 8.1, 18.918], [7.974, 1.496, 20.561], [8.326, 0.715, 16.207], [4.494, 3.088, 24.219], [2.74, 5.487, 22.214], [9.624, 5.225, 20.027], [4.125, 4.069, 20.252], [6.241, 5.488, 22.211], [2.743, 2.765, 22.406], [4.492, 5.529, 24.169], [2.742, 4.236, 23.797], [7.995, 3.089, 24.223], [0.991, 1.653, 22.692], [0.661, 5.399, 15.004], [4.494, 8.339, 24.22], [6.244, 4.236, 23.795], [0.994, 5.531, 24.176], [2.218, 4.938, 16.014], [4.575, 7.757, 18.588], [0.24, 0.698, 14.487], [3.773, 0.699, 12.948], [4.941, 7.256, 14.357], [3.343, 6.324, 15.736], [3.236, 9.176, 19.059], [6.01, 3.199, 18.962], [6.074, 5.8, 15.618], [2.742, 3.676, 14.842], [9.63, 7.917, 16.998], [6.154, 6.271, 18.484], [0.972, 6.725, 20.411], [9.732, 3.775, 18.588], [8.585, 6.714, 15.81], [6.215, 1.363, 13.686], [-0.292, 0.519, 16.285], [9.598, 6.718, 13.287], [0.689, 2.06, 16.767], [4.729, 2.097, 17.9], [4.314, 2.123, 14.457], [9.682, 8.982, 15.448], [7.342, 5.606, 16.854], [5.05, 8.52, 17.006], [2.912, 1.666, 18.568], [2.044, 4.329, 17.971]]}, "run_times": ["melt and quench of 2 cells with the learned potential PET-MAD, 64 runs (170 atoms): 2,797 to 6,468 s each on 4 vCPUs (AMD EPYC, Intel Xeon).", "r²SCAN relaxation in VASP, 127 runs (170 atoms): 1,144 to 11,300 s each on 16 vCPUs (AMD EPYC, Intel Xeon).", "HSE06 single point in VASP, 4 runs (170 atoms): 1,618 to 2,633 s each on 16 vCPUs (AMD EPYC)."]}